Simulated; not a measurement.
{"formula": "HfZr3Co2", "space_group": "Fmm2", "property": "Bader charges", "method": {"name": "r²SCAN, with Bader's analysis of the density", "program": "our DFT code", "known_error": "In our tests on over 100 crystals, our DFT code's and VASP's mean charges of an element differed by 0.01 e in the median, and by about 0.3 e at most, in perchlorates, where our DFT code's match a calculation with all the electrons."}, "notes": ["A Bader charge is not an oxidation state: in a salt it's usually smaller, and in an alloy it also counts how the atoms share the space.", "Our own script averages the atoms' charges, and gives any maximum of the density on a bond between two like atoms of a non-metal or metalloid to those atoms.", "Electrons between the atoms, as in an electride, count as an atom's unless the density has a maximum there.", "The values leave out spin–orbit coupling.", "The remaining notes are on the crystal's structure and ground state.", "r²SCAN puts the magnetic metals Cr, Fe and Co too low in energy beside many of their compounds, so one that has been made can seem unstable, most of all where that element is among its competing phases.", "r²SCAN can give a metal moments that are too large, or that the real one lacks, and can choose the wrong order."], "values": {"mean_charges_e": {"Hf": 0.78, "Zr": 0.94, "Co": -1.8}, "mean_basin_volumes_Å3": {"Hf": 18.8, "Zr": 17.5, "Co": 19.7}}, "structure": {"cell": {"a": 5.582, "b": 8.859, "c": 8.953}, "sites": [["Hf", "4a", 0, 0, 0], ["Zr", "4a", 0, 0, 0.3515], ["Zr", "8c", 0, 0.1751, 0.676], ["Co", "8b", 0.25, 0.25, 0.4272]], "relaxed_in": "r²SCAN", "starting_structure": "a calculated one from the Open Quantum Materials Database"}, "ground_state": {"method": "r²SCAN", "program": "our DFT code", "energy_above_hull_meV_per_atom": 68, "magnetic_order": "antiferromagnetic"}, "run_times": {"this_property": ["Our DFT code, r²SCAN single point with Bader charges (12 atoms, 384 k-points, spin-polarised): 62 s on 16 vCPUs (AMD EPYC)."]}}